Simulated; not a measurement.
{"fragment": "CH3NCH2", "formula": "C2H5N", "face": "C54-TiSi₂(111)", "about": "Part of a network of reactions for the thermal atomic layer deposition of TiSi2 on itself. The slab was cut from the crystal at rev-vdW-DF2's lattice (a = 4.805, b = 8.267, c = 8.541 Å), and is 6.9 Å thick, with its lowest 42% of atoms held and Si outermost. In rev-vdW-DF2 it had the lowest surface energy of 26 endings of 9 low-index faces that aren't polar, each in its smallest cell, at chemical potentials midway between those of the film's equilibria with its two neighbouring solids. In rev-vdW-DF2's tests of this slab with Cl, CO and an adatom, a finer k-mesh than the energies' moved an energy of adsorption by up to 0.01 eV (1.1%), a wider cell (where the site was the same) by 0.006 eV (0.5%), and more held layers by 0.04 eV (3.5%), where the percentages are of those energies' mean size. The film is taken to be this form of the crystal, though it may grow in another, or be amorphous.", "method": "Plane-wave PAW DFT. rev-vdW-DF2 made the structures and vibrations, from starts that learned potentials proposed, and r²SCAN+rVV10, optB88-vdW and RPBE are single points on those structures. optB88-vdW is close kin to rev-vdW-DF2, so their agreement shows little, and RPBE has no dispersion, so it binds large fragments too weakly. A star marks what is adsorbed. Each fragment is alone in its cell on a clean face, where a film that grows is crowded and rough. Energies are electronic, with no zero-point energy unless they say so. The slab is Ti24Si48, with its lowest 30 atoms held, in a cell of 1.36 nm² by 22.5 Å, with a dipole correction. Its k-mesh is 2×2 shifted for structures and 3×3 for energies, which are extrapolated from a Gaussian smearing of 0.2 eV. Each energy had a search for lower electronic states. rev-vdW-DF2's also tested for a magnet, and the other methods have spin only where it found one. Free molecules and solids were relaxed in rev-vdW-DF2 too, in cells and meshes of their own, and each method has one cutoff for them and the slab. Atoms count as bonded within 1.22 times the sum of their covalent radii plus 0.1 Å, and hollows of different stacking aren't told apart. Wavenumbers are with the slab held still, so by the reduced mass the stretch of a bond to one of its atoms is too low, by up to about half where that atom is much the lighter.", "search": "The learned potential PET-MAD relaxed 112 starts, which were made by docking it at random sites. It then tried 64 changes to the lowest. Another learned potential relaxed 144 more starts. DFT relaxed 4 of the proposed structures.", "known_errors": ["Against 9 binding energies of H, O and small molecules on Ru, Rh and Ir, derived from measurements, the mean absolute error was 0.33 eV (29% of the mean size) in rev-vdW-DF2, 0.49 (43%) in r²SCAN+rVV10, 0.33 (29%) in optB88-vdW and 0.29 (25%) in RPBE. In rev-vdW-DF2, all of them were too strong. RPBE's error is mostly that of NH₃ and two alkanes, which it binds too weakly or not at all. In rev-vdW-DF2, 7 differences between them of over 0.2 eV (0.61 on average) were 25% off, and 100% had the right sign. So rev-vdW-DF2 missed our pass mark (0.2 eV and 25%, with differences under 50% off and 85% right in sign). Trends between faces are barely tested. No measured case had a halogen, a precursor or a large ligand, or was on Mo or a compound.", "A random 75 early fragments were searched again, about three times as hard and from another seed. In rev-vdW-DF2 that found a state over 0.1 eV lower (3% of a mean formation energy) in 6 of them, by at most 0.8 eV. The larger ones among them had had about 50 to 65 starts on PET-MAD, where later ones have 112."], "adsorption_energy_eV": {"reaction": "CH3NCH2(g) → CH3NCH2*", "rev-vdW-DF2": -1.76, "r²SCAN+rVV10": -1.92, "optB88-vdW": -1.73, "RPBE": -0.77, "range": "1.15 eV, 74% of their mean size (0.19 eV without RPBE)", "signs": "agree"}, "formation_energy_eV": {"reaction": "2 CH4(g) + NH3(g) → CH3NCH2* + 3 H2(g)", "rev-vdW-DF2": 1.34, "r²SCAN+rVV10": 1.57, "optB88-vdW": 1.32, "RPBE": 2.55, "range": "1.23 eV, 73% of their mean size (0.25 eV without RPBE)", "signs": "agree"}, "desorption": {"about": "Whole, by detailed balance with an ideal gas, assuming that every collision sticks with no barrier, on 15 sites a nm². It may react sooner. The adsorbate's atoms vibrate harmonically on a rigid slab, with imaginary modes and those under 50 cm⁻¹ raised to that, which understates the entropy of what is loosely bound.", "°C": [200, 300, 400], "rev-vdW-DF2_zero_point_change_on_adsorbing_eV": 0.07, "free_energy_of_adsorption_at_10_Pa_eV": {"rev-vdW-DF2": [-0.36, -0.08, 0.19], "r²SCAN+rVV10": [-0.52, -0.24, 0.04], "optB88-vdW": [-0.33, -0.05, 0.22], "RPBE": [0.63, 0.91, 1.18]}, "log10_rate_constant_per_s": {"rev-vdW-DF2": [0.2, 3.3, 5.5], "r²SCAN+rVV10": [-1.4, 1.9, 4.3], "optB88-vdW": [0.6, 3.6, 5.7], "RPBE": [10.8, 12.0, 12.9], "range": [12.2, 10.1, 8.6], "range_without_RPBE": [2.0, 1.7, 1.4]}}, "in_rev-vdW-DF2": {"bonded": "C to 1 Si and 1 Ti; N to 1 Si and 1 Ti", "bonds_to_the_slab_Å": {"C1–Si(s)": [2.07], "C1–Ti(s)": [2.49], "N4–Si(s)": [1.81], "N4–Ti(s)": [2.19]}, "own_bonds_Å": {"C1–H2": 1.11, "C1–H3": 1.1, "C1–N4": 1.47, "N4–C5": 1.47, "C5–H6": 1.1, "C5–H7": 1.1, "C5–H8": 1.1}, "bader_charge_e": -1.24, "bader_charges_e": {"C1": -0.25, "H2": 0.04, "H3": 0.03, "N4": -1.44, "C5": 0.32, "H6": 0.02, "H7": 0.03, "H8": 0.01}, "work_function_eV": {"clean": 4.68, "with_it": 4.19}, "d_band_centre_of_the_bonded_atoms_when_clean_eV": 1.13, "largest_move_of_a_slab_atom_Å": 0.4, "wavenumbers_cm-1": "126 167 209 247 289 320 431 543 670 880 1055 1076 1103 1156 1192 1388 1405 1429 1439 2884 2918 2983 2993 3013", "poses_and_their_eV_above_it_on_the_structures_mesh": [["C to 1 Si and 1 Ti; N to 1 Si and 1 Ti", 0.0], ["C to 1 Si; N to 1 Si and 1 Ti", 0.22], ["C to 1 Si; N to 1 Si and 1 Ti", 0.27]], "structure_Å": "C1 0.00 0.00 1.19; H2 0.19 -0.96 1.70; H3 0.46 0.82 1.76; N4 -1.44 0.24 1.02; C5 -2.10 0.96 2.12; H6 -1.58 1.91 2.31; H7 -3.14 1.19 1.83; H8 -2.11 0.35 3.04; Ti(s) -0.83 1.04 -0.92; Si(s) 1.04 -0.53 -0.52; Si(s) -2.31 -0.98 0.02"}, "run_times": ["a search for a fragment's poses with the learned potential PET-MAD (80 atoms): 537 s on 16 vCPUs (AMD EPYC).", "relaxations with a learned potential, and not DFT (80 atoms): 12 s on one shared H100.", "rev-vdW-DF2 relaxation of a slab, 5 runs (72 to 80 atoms): 25 to 106 s each on 16 vCPUs (AMD EPYC).", "rev-vdW-DF2 single point on a slab, with a search for lower electronic states, 3 runs (72 to 80 atoms): 15 to 256 s each on 16 vCPUs (AMD EPYC).", "r²SCAN+rVV10 single point on a slab, with a search for lower electronic states, 2 runs (72 to 80 atoms): 68 to 145 s each on 16 vCPUs (AMD EPYC).", "optB88-vdW single point on a slab, with a search for lower electronic states, 2 runs (72 to 80 atoms): 23 to 40 s each on 16 vCPUs (AMD EPYC).", "RPBE single point on a slab, with a search for lower electronic states, 2 runs (72 to 80 atoms): 31 to 38 s each on 16 vCPUs (AMD EPYC).", "rev-vdW-DF2 force constants of an adsorbate by finite differences in the DFT code, 2 runs (80 atoms): 350 to 368 s each on 16 vCPUs (AMD EPYC)."]}